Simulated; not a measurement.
{"formula": "Gd(TeO3)F", "space_group": "P2_1/m", "property": "Bader charges", "method": {"name": "r²SCAN, with Bader's analysis of the density", "program": "our DFT code", "known_error": "In our tests on over 100 crystals, our DFT code's and VASP's mean charges of an element differed by 0.01 e in the median, and by about 0.3 e at most, in perchlorates, where our DFT code's match a calculation with all the electrons."}, "notes": ["A Bader charge is not an oxidation state: in a salt it's usually smaller, and in an alloy it also counts how the atoms share the space.", "Our own script averages the atoms' charges, and gives any maximum of the density on a bond between two like atoms of a non-metal or metalloid to those atoms.", "The values leave out spin–orbit coupling.", "The remaining notes are on the crystal's structure and ground state.", "The gap in r²SCAN is typically 20 to 30% too narrow, by our tests.", "r²SCAN can choose the wrong magnetic order, or give one to a crystal that really has none."], "caution": "The crystal's structure or ground state is in some doubt; see the notes after the results.", "structure": {"cell": {"a": 4.505, "b": 7.191, "c": 6.82, "beta": 94.78}, "sites": [["Gd", "2e", 0.0432, 0.25, 0.1241], ["Te", "2e", 0.7882, 0.25, 0.6399], ["O", "2e", 0.076, 0.25, 0.4631], ["O", "4f", 0.0608, 0.5692, 0.1794], ["F", "2e", 0.5426, 0.25, 0.1358]], "relaxed_in": "r²SCAN", "starting_structure": "a calculated one, made by putting other elements into a structure from the Materials Project or the Crystallography Open Database and relaxing it with the learned potential PET-OMat"}, "values": {"mean_charges_e": {"Gd": 2.3, "Te": 2.34, "O": -1.27, "F": -0.81}, "mean_basin_volumes_Å3": {"Gd": 14.5, "Te": 24.6, "O": 17.4, "F": 18.7}}, "ground_state": {"method": "r²SCAN", "program": "our DFT code", "energy_above_hull_meV_per_atom": 37, "magnetic_order": "ferromagnetic", "kind_of_order_is_decided_in_this_method": false}, "notes_on_the_results": {"notes": ["The remaining notes are on the crystal's structure and ground state.", "The magnetic order is undecided, since the lowest states are too close to rank with confidence."]}, "run_times": {"this_property": ["Our DFT code, r²SCAN single point with Bader charges (12 atoms, 200 k-points, spin-polarised): 42 s on 16 vCPUs (Intel Xeon)."]}}